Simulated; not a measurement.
{"formula": "NaCrS2", "space_group": "R-3m", "property": "relaxed structure and formation energy", "method": {"name": "r²SCAN", "program": "dft", "known_error": "On compounds other than oxides and halides in our tests, it missed measured formation enthalpies by 0.06 eV per atom and volumes by 1.6% on average. Its competing phases and elements may have used any of our builds. Put on one zero, their energies agreed within 0.13 meV per atom in nine of ten, but about one magnetic run in fifty ended in another state."}, "notes": ["A learned potential took the relaxation's first steps, and DFT finished it. No distortion of lower symmetry was looked for, except any that an order of spins or orbitals brings, so the crystal may be unstable against one.", "The hull is built from a list of measured and predicted phases of these elements, in the same method. Most of those were relaxed by a learned potential and then loosely by DFT, which in a few left the potential's cell as it was.", "In our tests the cohesive energies of 22 transition metals missed by 0.4 eV per atom on average, and a compound carries its elements' errors in proportion.", "The formation energy is relative to bcc Na, antiferromagnetic bcc Cr and orthorhombic S₈.", "r²SCAN can choose the wrong magnetic order, or give one to a crystal that really has none."], "caution": "Some of these results are doubtful; see the notes after them.", "structure": {"cell": {"a": 3.578, "c": 19.336}, "sites": [["Na", "3a", 0, 0, 0], ["Cr", "3b", 0, 0, 0.5], ["S", "6c", 0, 0, 0.2336]], "relaxed_in": "r²SCAN", "before_relaxation": {"source": "a measured one from the Crystallography Open Database", "space_group": "R-3m", "cell": {"a": 3.554, "c": 19.492}, "sites": [["Na", "3a", 0, 0, 0], ["Cr", "3b", 0, 0, 0.5], ["S", "6c", 0, 0, 0.2338]]}}, "values": {"formation_energy_eV_per_atom": -1.269, "energy_above_hull_meV_per_atom": 0, "cohesive_energy_eV_per_atom": 3.89, "band_gap_eV": 1.76, "gap_is_direct": false, "least_direct_gap_eV": 1.89, "density_g_per_cm3": 3.23, "volume_Å3_per_atom": 17.86, "magnetic_order": "ferromagnetic", "kind_of_order_is_decided_in_this_method": false, "net_moment_μB_per_formula_unit": 3.0, "dimensions_of_bonding": 3, "is_polar": false, "nearest_neighbours_Å": {"Cr–S": 2.44, "Na–S": 2.83}, "neighbours": {"Na": "6 S at 2.83 Å [NaS₆ octahedron, angles 79 to 101°]", "Cr": "6 S at 2.44 Å [CrS₆ octahedron, angles 86 to 94°]", "S": "3 Cr at 2.44 Å and 3 Na at 2.83 Å"}, "shortest_distances_of_other_pairs_Å": {"Na–Na": 3.58, "Cr–Cr": 3.58, "Na–Cr": 3.83}, "lowest_mixture_of_other_formulas": [{"formula": "NaCr3S5", "space_group": "C2/m", "share_of_atoms": 0.75, "formation_energy_eV_per_atom": -1.126, "structure_is_by_analogy": true}, {"formula": "Na2S", "space_group": "Fm-3m", "share_of_atoms": 0.25, "formation_energy_eV_per_atom": -1.274, "structure_is_from": "the Materials Project"}], "energy_above_that_mixture_meV_per_atom": -106}, "measured": ["Measured at 300 K: a = 3.554 Å and c = 19.492 Å (Engelsman et al., Journal of Solid State Chemistry, 1973; COD 9012109). The relaxed volume is 0.5% larger. In the measured cell, the relaxed fractional coordinates put every atom within 0.01 Å of its measured place.", "The measured magnetic order is antiferromagnetic, in a helical pattern, at 4.2 K, by neutron diffraction, on a powder (Engelsman et al., Journal of Solid State Chemistry, 1973).", "The measured direction of the moments is in the basal plane, at 4.2 K, by neutron diffraction, on a powder (Engelsman et al., Journal of Solid State Chemistry, 1973).", "A real order can be non-collinear, or repeat over a longer distance than any of the few arrangements that are calculated.", "Measured: density 3.3 g/cm³ (caswellsilverite, calculated from cell, X-ray).", "Measured: volume 17.67 Å³/atom (4 K, diffraction)."], "notes_on_the_results": {"notes": ["Another state ties with parallel spins, which are shown by convention.", "Through its 6 S, Na shares edges with 6 Na and 6 Cr, and corners with 6 Cr. Through its 6 S, Cr shares edges with 6 Na and 6 Cr, and corners with 6 Na.", "Another structure of this formula, one from the Materials Project in space group P-3m1, lies 8 meV per atom above the crystal.", "The relaxed crystal is itself among the listed phases, one from the Materials Project, and the Materials Project or the COD lists a sample in its space group.", "The magnetic order is undecided, since the lowest states are too close to rank with confidence.", "The gap depends on the order: in r²SCAN and on the same k-points, another state, with opposed spins and no net moment, has a gap that is 0.19 eV wider.", "The band gap is indirect, from a point near k = (0.08, 0.06, 1.44) to a point near k = (0.24, 0.24, 0). Both edges of the gap belong to the majority spin. The least direct gap within one spin lies at a point near k = (0.23, 0, 0.96). Here k is in the reciprocal axes of the conventional cell.", "Without a U, the gap in r²SCAN of a compound with moments on an open d shell can be several times too narrow."]}, "run_times": {"relaxation_and_ground_state": ["r²SCAN single point, 11 runs: from 5 s (4 atoms, 196 k-points, spin-polarised) to 14 s (8 atoms, 100 k-points, spin-polarised, light settings) on 4 vCPUs, summing to 87 s.", "r²SCAN single point, 3 runs (16 atoms, 64 k-points, spin-polarised, light settings): 6 to 7 s each on 16 vCPUs (AMD EPYC), summing to 19 s.", "r²SCAN relaxation (4 atoms, 196 k-points, spin-polarised, 6 steps): 7 s on 4 vCPUs (AMD EPYC).", "r²SCAN single point with band energies, 2 runs (4 atoms, 578 k-points, spin-polarised): 8 s (bands at 101 k-points) and 8 s (bands at 36 k-points) on 4 vCPUs (AMD EPYC).", "Together these used 12 vCPU-minutes."]}}